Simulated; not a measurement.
{"formula": "CaV2O6", "space_group": "P-31m", "property": "orbital make-up of the electronic states", "method": {"name": "r²SCAN, with Löwdin's projections of the states", "program": "our DFT code", "known_error": "In our tests on 61 crystals, our DFT code and VASP agreed within 0.05 eV on a centre and 1 point on a share nine times in ten, but another choice of orbitals often changes a share by 10 to 60% of itself, and typically moves a centre by 0.1 eV, or by 0.3 for an early metal's d and 0.7 for a metal's p."}, "notes": ["Our DFT code projects the states on free atoms' orbitals, made orthogonal by Löwdin's method, and our own script averages over energy, so counts and shares are approximate.", "A shell's centre is the mean energy of the middle 80% of its filled states, over all its element's atoms, and its marks are the means around their 10% and 90% points. Its count includes its share of the bonds, so a formally empty shell has one too.", "What a shell has below the lowest energy that is counted, as in the 2s bands of N, O and F, is left out, so its count can be short.", "Energies are from the valence-band top, and states are counted down to −12 eV. A shell may have gaps between its marks, so its centre is a mean and needn't be a level. Weight in a distant band can pull a mark far out, and the centre too.", "The shares of the highest filled and the lowest empty state are means over any states that are degenerate with them. Those within 0.3 eV can differ, since a flatter band nearby can outweigh that state.", "The rest of the states lies in shells that aren't named, such as most elements' outer s, or in no orbital, as between the atoms. Most metals' empty p shells aren't projected on, so their neighbours' counts and shares take in part of that weight.", "The empty d shell of Ca is projected on for the shares, and not for the counts.", "The d shell of Ca is wide enough to take in part of the neighbours' states, so its weight in the filled states can be too high.", "The remaining notes are on the crystal's structure and ground state.", "In our tests on thirteen oxides of pentavalent V, the gap in r²SCAN was from 13% narrower than the measured one to 30% wider, and more often wider."], "values": {"filled_shells": {"V 3d": {"electrons_per_atom": 2.8, "centre_eV": -3.54, "lower_mark_eV": -4.5, "upper_mark_eV": -1.4}, "O 2p": {"electrons_per_atom": 4.8, "centre_eV": -2.17, "lower_mark_eV": -4.3, "upper_mark_eV": -0.4}}, "shares_within_0.3_eV_of_the_valence_band_top_percent": {"O 2p": 95, "V 3d": 2, "Ca 3d": 1, "the rest": 1}, "shares_within_0.3_eV_of_the_conduction_band_bottom_percent": {"V 3d": 89, "O 2p": 9, "the rest": 1}, "shares_of_the_highest_filled_state_percent": {"O 2p": 98, "V 3d": 1, "the rest": 1}, "shares_of_the_lowest_empty_state_percent": {"V 3d": 98, "O 2p": 2}}, "structure": {"cell": {"a": 4.924, "c": 5.025}, "sites": [["Ca", "1a", 0, 0, 0], ["V", "2d", "1/3", "2/3", 0.5], ["O", "6k", 0.3786, 0, 0.2923]], "relaxed_in": "r²SCAN", "starting_structure": "a calculated one from the Open Quantum Materials Database"}, "ground_state": {"method": "r²SCAN", "program": "our DFT code", "energy_above_hull_meV_per_atom": 88, "magnetic_order": "none"}, "notes_on_the_results": {"notes": ["The remaining notes are on the crystal's structure and ground state.", "The crystal lies 88 meV per atom above another structure of this formula, one from the Materials Project in space group C2/m."]}, "run_times": {"this_property": ["Our DFT code, r²SCAN single point with density of states, 2 runs (9 atoms, 180 k-points, 1,859-point k-mesh for the density of states): 6 s each on 16 vCPUs (AMD EPYC).", "Of these, the runs added for the analysis of the shells (methods run: r²SCAN) used 96 vCPU-seconds.", "Of these, the runs added for the analysis of the band edges (methods run: r²SCAN) used 96 vCPU-seconds.", "A calculation may also rest on runs that weren't added for it."]}}